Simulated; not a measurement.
{"formula": "KSrVO4", "space_group": "Pnma", "property": "Bader charges", "method": {"name": "r²SCAN, with Bader's analysis of the density", "program": "our DFT code", "known_error": "In our tests on over 100 crystals, our DFT code's and VASP's mean charges of an element differed by 0.01 e in the median, and by about 0.3 e at most, in perchlorates, where our DFT code's match a calculation with all the electrons."}, "notes": ["Sites are numbered by element in the order of the structure's list, and are given only where an element's atoms differ by 0.05 e or more.", "A Bader charge is not an oxidation state: in a salt it's usually smaller, and in an alloy it also counts how the atoms share the space.", "Our own script averages the atoms' charges, and gives any maximum of the density on a bond between two like atoms of a non-metal or metalloid to those atoms.", "The remaining notes are on the crystal's structure and ground state.", "In a chromate or an alkali metal's vanadate, the gap in r²SCAN can be too wide, as four were by 15 to 23% in our tests."], "values": {"mean_charges_e": {"K": 0.85, "Sr": 1.67, "V": 2.21, "O": -1.18}, "charges_of_unlike_sites_e": {"O1": -1.19, "O2": -1.14, "O3": -1.19}, "mean_basin_volumes_Å3": {"K": 18.3, "Sr": 16.9, "V": 7.3, "O": 16.3}}, "structure": {"cell": {"a": 7.437, "b": 5.815, "c": 9.974}, "sites": [["K", "4c", 0.1531, 0.25, 0.0782], ["Sr", "4c", -0.0007, 0.25, 0.699], ["V", "4c", 0.2234, 0.25, 0.4168], ["O", "4c", 0.3173, 0.25, 0.5742], ["O", "4c", 0.4977, 0.25, 0.0636], ["O", "8d", 0.213, 0.5076, 0.831]], "relaxed_in": "r²SCAN", "starting_structure": "a measured one from the Crystallography Open Database"}, "ground_state": {"method": "r²SCAN", "program": "our DFT code", "energy_above_hull_meV_per_atom": 0, "magnetic_order": "none"}, "run_times": {"this_property": ["Our DFT code, r²SCAN single point with Bader charges (28 atoms, 90 k-points): 14 s on 16 vCPUs (AMD EPYC)."]}}